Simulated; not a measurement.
{"formula": "In7AlP8", "space_group": "F-43m", "property": "core-level binding energy in X-ray photoemission", "of": {"line": "In 3d5/2"}, "method": {"name": "HSE06 without the valence electrons' spin–orbit coupling, with a core electron taken out of one atom in a supercell of 64 atoms, and the valence electrons relaxed (ΔSCF)", "program": "dft", "known_error": "In our tests without moments, this calculation in HSE06 put 15 measured lines of elements past Ti too low by 0.4 to 2.8 eV, so only differences between one element's crystals should be set against measurements."}, "notes": ["The hole leaves the supercell charged. The DFT code adds 0.19 eV for its periodic images, with the electrons' permittivity of 9.2 that it gives in r²SCAN.", "Counted from the valence band's top, an energy tells as much of that top as of the atom's charge, and a spectrum that is counted from the Fermi level would lie higher.", "The sites of In are numbered as the structure lists them, and a value without a site is the mean over its atoms.", "The energies are the calculation's own, with no measured line to set their scale. In the supercell, the DFT code's search for a lower state of the electrons was off. Satellites, vibrations and surfaces are left out.", "The remaining notes are on the crystal's structure and ground state.", "The gap in r²SCAN+rVV10 is typically 20 to 30% too narrow, by our tests."], "values": {"binding_energy_from_the_valence_band_top_eV": 441.03, "binding_energy_from_the_valence_band_top_by_site_eV": {"In1": 440.96, "In2": 441.04}, "counted_from": "the valence band's top"}, "structure": {"cell": {"a": 11.663}, "sites": [["In", "4a", 0, 0, 0], ["In", "24g", 0.0006, 0.25, 0.25], ["Al", "4b", 0.5, 0.5, 0.5], ["P", "16e", 0.3806, 0.3806, 0.3806], ["P", "16e", 0.875, 0.875, 0.875]], "relaxed_in": "r²SCAN+rVV10", "starting_structure": "an ordered model of a disordered alloy, made by putting other elements into a structure from the Materials Project or the Crystallography Open Database and relaxing it with the learned potential PET-OMat"}, "ground_state": {"method": "r²SCAN+rVV10", "program": "dft", "energy_above_hull_meV_per_atom": 9, "magnetic_order": "none"}, "notes_on_the_results": {"notes": ["The same calculation in plain r²SCAN gives a mean of 443.64 eV. Part of that difference is the core's own, and alike in all of the element's crystals."]}, "run_times": {"this_property": ["HSE06 single point (16 atoms, 16 k-points): 17 s on 16 vCPUs (AMD EPYC).", "r²SCAN DFPT permittivity and Born charges with their ground state (16 atoms, 4×4×4 k-mesh, further k-points of its own for the field's response): 49 s on 16 vCPUs (AMD EPYC).", "pydefect, image-charge correction: 2 s on 4 vCPUs (AMD EPYC).", "HSE06 ΔSCF core-level binding energy from a ground state and a spin-polarised core-hole run, 2 runs (64 atoms, 4 k-points): 13 to 22 min each on 32 vCPUs (Intel Xeon).", "r²SCAN+rVV10 single point (16 atoms, 16 k-points): 7 s on 4 vCPUs (AMD EPYC).", "r²SCAN single point (16 atoms, 16 k-points): 7 s on 4 vCPUs (AMD EPYC).", "r²SCAN ΔSCF core-level binding energy from a ground state and a spin-polarised core-hole run, 2 runs (64 atoms, 4 k-points): 51 to 57 s each on 16 vCPUs (AMD EPYC).", "Together these used 19 vCPU-hours."]}}